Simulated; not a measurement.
{"formula": "SrSn3O4", "space_group": "P-62c", "property": "infrared spectrum", "method": {"name": "r²SCAN, from the harmonic vibrations at Γ and the Born charges", "program": "dft", "known_error": "In our tests of r²SCAN on 200 measured infrared and Raman lines of 41 crystals, half of the frequencies were within 1.6% and nine in ten within 7%, soft ones worst, but no intensity was compared with a measurement."}, "notes": ["By symmetry, the optical modes are 3A1′ + 5E″, seen in Raman spectra alone; 4A2″, seen in infrared spectra alone; 10E′, seen in both Raman and infrared spectra; and 4A1″ + 4A2′, seen in neither.", "Only a few kinds of bond are examined in naming a mode's motion, so it may also stretch others.", "The lines are at their harmonic, transverse frequencies, and a negative one is imaginary. Stability away from Γ wasn't calculated. Intensities are areas, averaged over directions and for a mole of the formula as it's written. A relative one has the largest as 100, and is null where symmetry forbids the line. Brackets give the direction of the field that is absorbed. Only the main shares of the kinetic energy are given.", "The values leave out spin–orbit coupling.", "The remaining notes are on the crystal's structure and ground state.", "The gap in r²SCAN is typically 20 to 30% too narrow, by our tests."], "caution": "Some of these results are doubtful; see the notes after them.", "values": {"infrared_active_lines": 14, "strongest_line_cm-1": null, "as_calculated_for_the_unstable_structure": {"strongest_line_cm-1": 479, "its_intensity_km_per_mol": 2379, "total_intensity_km_per_mol": 6600, "highest_polar_longitudinal_frequency_cm-1": 649, "lines": [{"frequency_cm-1": -97, "symmetry": "A2″ (∥ c)", "relative_intensity": 0, "raman_active": false, "kinetic_energy": "O 95%"}, {"frequency_cm-1": 52, "symmetry": "A1″", "relative_intensity": null, "raman_active": false, "kinetic_energy": "Sr 76%"}, {"frequency_cm-1": 68, "symmetry": "E′ (⊥ c)", "relative_intensity": 0, "raman_active": true, "kinetic_energy": "Sn 52%, Sr 42%"}, {"frequency_cm-1": 69, "symmetry": "E″", "relative_intensity": null, "raman_active": true, "kinetic_energy": "Sn 66%, O 34%"}, {"frequency_cm-1": 91, "symmetry": "A2′", "relative_intensity": null, "raman_active": false, "kinetic_energy": "Sn 93%"}, {"frequency_cm-1": 92, "symmetry": "A2″ (∥ c)", "relative_intensity": 8, "raman_active": false, "kinetic_energy": "Sr 75%, O 17%"}, {"frequency_cm-1": 101, "symmetry": "E′ (⊥ c)", "relative_intensity": 3, "raman_active": true, "kinetic_energy": "Sr 70%, Sn 26%"}, {"frequency_cm-1": 104, "symmetry": "E′ (⊥ c)", "relative_intensity": 2, "raman_active": true, "kinetic_energy": "Sn 72%, Sr 25%"}, {"frequency_cm-1": 115, "symmetry": "A1′", "relative_intensity": null, "raman_active": true, "kinetic_energy": "Sn 82%, O 18%"}, {"frequency_cm-1": 131, "symmetry": "E″", "relative_intensity": null, "raman_active": true, "kinetic_energy": "Sn 81%, O 19%"}, {"frequency_cm-1": 133, "symmetry": "E′ (⊥ c)", "relative_intensity": 4, "raman_active": true, "kinetic_energy": "Sn 48%, Sr 39%"}, {"frequency_cm-1": 153, "symmetry": "A1″", "relative_intensity": null, "raman_active": false, "kinetic_energy": "Sn 69%, Sr 16%, O 15%"}, {"frequency_cm-1": 155, "symmetry": "E″", "relative_intensity": null, "raman_active": true, "kinetic_energy": "O 70%, Sn 30%"}, {"frequency_cm-1": 157, "symmetry": "E′ (⊥ c)", "relative_intensity": 5, "raman_active": true, "kinetic_energy": "Sn 88%"}, {"frequency_cm-1": 186, "symmetry": "A1′", "relative_intensity": null, "raman_active": true, "kinetic_energy": "Sn 97%"}, {"frequency_cm-1": 196, "symmetry": "A2′", "relative_intensity": null, "raman_active": false, "kinetic_energy": "Sn 98%"}, {"frequency_cm-1": 201, "symmetry": "A1″", "relative_intensity": null, "raman_active": false, "kinetic_energy": "O 91%"}, {"frequency_cm-1": 257, "symmetry": "A2″ (∥ c)", "relative_intensity": 26, "raman_active": false, "kinetic_energy": "O 80%, Sn 16%"}, {"frequency_cm-1": 257, "symmetry": "E′ (⊥ c)", "relative_intensity": 22, "raman_active": true, "kinetic_energy": "O 89%"}, {"frequency_cm-1": 314, "symmetry": "A2′", "relative_intensity": null, "raman_active": false, "kinetic_energy": "O 94%"}, {"frequency_cm-1": 349, "symmetry": "E″", "relative_intensity": null, "raman_active": true, "kinetic_energy": "O 82%, Sn 18%", "motion": "stretches Sn–O"}, {"frequency_cm-1": 393, "symmetry": "A1′", "relative_intensity": null, "raman_active": true, "kinetic_energy": "O 78%, Sn 22%"}, {"frequency_cm-1": 396, "symmetry": "E′ (⊥ c)", "relative_intensity": 31, "raman_active": true, "kinetic_energy": "O 79%, Sn 21%", "motion": "stretches Sn–O"}, {"frequency_cm-1": 397, "symmetry": "A1″", "relative_intensity": null, "raman_active": false, "kinetic_energy": "O 85%"}, {"frequency_cm-1": 479, "symmetry": "E′ (⊥ c)", "relative_intensity": 100, "raman_active": true, "kinetic_energy": "O 95%", "motion": "stretches Sn–O"}, {"frequency_cm-1": 532, "symmetry": "A2″ (∥ c)", "relative_intensity": 74, "raman_active": false, "kinetic_energy": "O 96%", "motion": "stretches Sn–O"}, {"frequency_cm-1": 536, "symmetry": "E″", "relative_intensity": null, "raman_active": true, "kinetic_energy": "O 95%", "motion": "stretches Sn–O"}, {"frequency_cm-1": 539, "symmetry": "E′ (⊥ c)", "relative_intensity": 0, "raman_active": true, "kinetic_energy": "O 97%", "motion": "stretches Sn–O"}, {"frequency_cm-1": 639, "symmetry": "A2′", "relative_intensity": null, "raman_active": false, "kinetic_energy": "O 96%", "motion": "stretches Sn–O"}, {"frequency_cm-1": 648, "symmetry": "E′ (⊥ c)", "relative_intensity": 0, "raman_active": true, "kinetic_energy": "O 96%", "motion": "stretches Sn–O"}]}}, "structure": {"cell": {"a": 7.501, "c": 5.97}, "sites": [["Sr", "2c", "1/3", "2/3", 0.25], ["Sn", "6h", 0.3423, 0.1632, 0.25], ["O", "2d", "2/3", "1/3", 0.25], ["O", "6g", 0.3898, 0, 0]], "relaxed_in": "r²SCAN", "starting_structure": "a calculated one, made by putting other elements into a structure from the Materials Project or the Crystallography Open Database and relaxing it with the learned potential PET-OMat"}, "ground_state": {"method": "r²SCAN", "program": "dft", "energy_above_hull_meV_per_atom": 72, "magnetic_order": "none"}, "notes_on_the_results": {"notes": ["No line or strength counts as a value, since the structure is unstable.", "The Born charges, as means over directions and each element's atoms, are 2.69 for Sr, 2.62 for Sn and −2.64 for O. A line's dipole needn't follow from the mean Born charges, since their principal values run from −3.94 to −1.39 for O.", "An imaginary frequency means that in r²SCAN the crystal would distort along that vibration. Moving the atoms along the vibration at 97i cm⁻¹ would lower the space group to P31c."]}, "run_times": {"this_property": ["r²SCAN DFPT Γ-point phonons, permittivity and Born charges with their ground state (16 atoms, 80 k-points, further k-points of its own for the field's response): 69 s on 16 vCPUs (AMD EPYC)."]}}